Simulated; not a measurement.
{"formula": "MoOF", "space_group": "P3m1", "property": "magnetic ordering temperature, exchange couplings and magnons", "method": {"name": "r²SCAN+U+rVV10 (U = 2.7 eV on Mo) fit to collinear orders' energies, with a classical Monte Carlo", "program": "Our DFT code and UppASD 6.0.2", "known_error": "On oxides and fluorides with a U it was mostly too low, and came within a quarter of the measured ordering temperature for 7 of 9 in our first test but only 1 of 11 in a second, where it gave 0.1 to 2 times the measured one, and it was far too high for a ferromagnetic iodide."}, "notes": ["The couplings are from the energies of collinear orders, with the relaxed crystal held. 20 runs were made, in cells of up to 12 atoms. The k-meshes have 60 to 144 points.", "The magnons are from linear spin-wave theory without anisotropy.", "The Curie–Weiss temperature is much rougher than an ordering temperature, and can have the wrong sign where couplings compete.", "A coupling's neighbours are the number of such pairs that an atom of its first site has, on average.", "With the same couplings, quantum spins S would have mean-field and Curie–Weiss temperatures (S + 1)/S times as large as these classical ones.", "With a U the couplings and magnons may still be too strong. Classical spins order too low, which can hide that in the temperature.", "The remaining notes are on the crystal's structure and ground state.", "In r²SCAN+U, our DFT code puts Mo₂O₃, of which our lists have no measured sample, 0.2 eV per Mo below a mixture of Mo and MoO₂, with the metal at its fitted energy. VASP, whose U acts on other orbitals, puts it 0.1 eV above. So the energy of a reaction in which trivalent Mo changes its valence is unsure by a few tenths of an eV per Mo, which can bear on the energy above the hull.", "r²SCAN+U+rVV10 can choose the wrong magnetic order, or give one to a crystal that really has none."], "caution": "The crystal's structure or ground state is in some doubt; see the notes after the results.", "values": {"neel_temperature_K": 108, "mean_field_temperature_K": 137, "curie_weiss_temperature_K": 1.4, "model_keeps_the_order": true, "magnon_bandwidth_meV": 29, "fastest_magnon_speed_km_per_s": 7.1, "slowest_magnon_speed_km_per_s": 4.9, "mean_spins_with_what_they_induce_μB": {"Mo": 3.0}, "chief_couplings": [{"pair": "Mo–Mo", "distance_Å": 3.33, "neighbours": 6, "spins": "parallel", "J_meV": 2.89}, {"pair": "Mo–Mo", "distance_Å": 3.98, "neighbours": 2, "spins": "opposed", "J_meV": -6.05}, {"pair": "Mo–Mo", "distance_Å": 5.18, "neighbours": 12, "spins": "opposed", "J_meV": -0.46}, {"pair": "Mo–Mo", "distance_Å": 5.76, "neighbours": 6, "spins": "parallel", "J_meV": 0.1}]}, "structure": {"cell": {"a": 3.326, "c": 3.976}, "sites": [["Mo", "1a", 0, 0, 0], ["O", "1b", "1/3", "2/3", 0.1972], ["F", "1c", "2/3", "1/3", 0.7397]], "relaxed_in": "r²SCAN+U+rVV10 (U = 2.7 eV on Mo)", "starting_structure": "a calculated one from the Alexandria database"}, "ground_state": {"method": "r²SCAN+U+rVV10", "program": "our DFT code", "energy_above_hull_meV_per_atom": 191, "magnetic_order": "antiferromagnetic"}, "notes_on_the_results": {"notes": ["They are fitted to E = −Σ J e·e over pairs of unit vectors, so a positive J favours parallel spins. There are 7 couplings, out to 7.0 Å, which take in those of longer bonds. Of the couplings, 3 are too small to tell from none, and taken as none. The fit misses the energies by 0.10 meV per spin, where those energies span 26 meV per spin.", "All of one atom's couplings add up to: Mo +35.5 meV. In such a sum each counts as positive where it favours this order. In the model, parallel spins lie 18 meV per spin above this order, with the structure held.", "In the model this order is stable against every small turn, so no spiral, canting or other order lies lower.", "The remaining notes are on the crystal's structure and ground state.", "Another structure of this formula, one built by analogy with a form of CrOF, in space group P2_1/c, lies 119 meV per atom below the crystal.", "A U works against bonds between atoms of Mo or W, and favours moments in their place. In this crystal, atoms of Mo or W have moments, and their polyhedra share edges or faces. Not all such neighbours really bond. But if these do, their moments, their couplings and the gap may be false, and a form with shorter bonds may be more stable. An oxide may also seem much more stable than it is: of 36 with such moments, the U lowered the energy above the hull in 28, and by over 100 meV per atom in 11.", "The gap in r²SCAN+U+rVV10 may be too narrow, but a U on Mo or W can also open a gap in a crystal that is really a metal."]}, "run_times": {"this_property": ["Our DFT code, r²SCAN+U+rVV10 single point, 20 runs (spin-polarised): from 15 s (6 atoms, 144 k-points) to 64 s (12 atoms, 72 k-points) on 4 vCPUs (Intel Xeon), summing to 12 min.", "UppASD, classical Heisenberg Monte Carlo temperature scan with the model's ground state and spin waves (2 spins and 26 couplings per cell, supercells of some thousands of spins): 21 s on 16 vCPUs (AMD EPYC).", "Together these used 53 vCPU-minutes."]}}